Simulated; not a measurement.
{"formula": "Sr3ZnPtO6", "space_group": "R-3c", "property": "point defect", "of": {"defect": "Li on Sr's site"}, "method": {"name": "r²SCAN supercell at one k-point, searched from several starting structures in PBEsol, corrected for its size, and set against HSE06's band edges", "program": "VASP 6.6.1, with our DFT code for the band edges and the permittivity, and pydefect 0.10.1 for the correction", "known_error": "Twenty-four acceptors' levels were 0.26 eV from measured ones on average, and mostly too deep, and localised holes were up to 0.8 eV too deep; formation energies were 0.5 eV off for Schottky and Frenkel pairs, nearly all in halides, and a like calculation of neutral oxygen vacancies was 0.8 eV off."}, "notes": ["Charges from +1 to −1 were calculated, in a supercell of 66 atoms whose images lie 9.6 Å apart. There, at one mean-value k-point, away from Γ, VASP relaxed ten defect structures with PBEsol, and then, with r²SCAN, the best at each charge that the defect held. A relaxation stops, often at its first step in the second functional, once it is predicted to gain under 4 meV more in the first or 8 meV in the second, and that gain is counted. One that runs out of steps may have up to 50 meV left. The size correction (after Kumagai and Oba) uses a static permittivity of 12.9 to 13.5 by axis.", "Only the nearest neighbours are listed, so longer bonds may be left out. In such a compound of Pt, HSE06's gap may be too wide as well as too narrow, and the levels' depths err with it. The edges' error also passes into the formation energies of charged states, and of those with a shallow or localised carrier.", "The remaining notes are on the crystal's structure and ground state.", "In our tests on compounds of Rh, Ir, Pd, Pt or Au with oxygen or a halogen, the gap in r²SCAN was typically 30 to 50% narrower than HSE06's, which may itself be too wide."], "caution": "Some of these results are doubtful; see the notes after them.", "structure": {"cell": {"a": 9.602, "c": 11.245}, "sites": [["Sr", "18e", 0.3644, 0, 0.25], ["Zn", "6a", 0, 0, 0.25], ["Pt", "6b", 0, 0, 0], ["O", "36f", 0.0202, 0.1727, 0.3861]], "relaxed_in": "r²SCAN", "starting_structure": "a measured one from the Crystallography Open Database"}, "values": {"host_band_gap_eV": 4.39, "stable_charges": [0, -1], "further_charges_may_be_stable": true, "transition_levels": [{"charges": "0/-1", "above_valence_band_eV": 0.78, "below_conduction_band_eV": 3.61, "kind": "hole localised at the defect"}], "formation_energy_with_fermi_level_at_valence_band_top_eV": {"0": 1.69, "-1": 2.47}, "formation_energy_with_fermi_level_in_mid_gap_eV": 0.27, "growth_for_these_energies": {"favours_the_defect": "most", "chemical_potentials_from_elements_at_0_K_eV": {"Li": -2.47, "Sr": -5.07}, "in_equilibrium_with": ["O₂ gas at 1000 K and 1 bar", "solid ZnO from the Materials Project", "solid Li₂PtO₃ from the Materials Project", "solid Li₁₀Zn₄O₉ from the Materials Project"]}, "unpaired_electrons": {"0": 1, "-1": 0}, "capture_of_a_carrier": {"charge_before": 0, "captures": "electron", "zero_phonon_line_eV": 3.61, "relaxation_energy_eV": 0.69, "mean_phonon_energy_meV": 64, "huang_rhys_factor": 10.7, "classical_barrier_to_nonradiative_capture_eV": 3.09, "emission_peak_if_radiative_eV": 2.92, "emission_width_at_300_K_eV": 0.54}}, "ground_state": {"method": "r²SCAN", "program": "our DFT code", "energy_above_hull_meV_per_atom": 0, "magnetic_order": "none"}, "notes_on_the_results": {"notes": ["Aligned by the mean electrostatic potential, HSE06's valence-band top lies 0.88 eV below r²SCAN's, and its conduction-band bottom 0.47 eV above r²SCAN's, whose gap is 3.04 eV with the supercell's settings. These values leave out spin–orbit coupling, which narrows the ground state's gap by 0.07 eV. Unless it is said below, a deep level stays put while those edges move, so its depth changes by that edge's shift.", "At the level (0/−1) the hole is localised on a single Pt (one with 6 O neighbours). Its energy is taken from the orbital that it empties, in the distorted cell with that orbital filled, since r²SCAN would spread it out, and moves with the valence-band top from r²SCAN to HSE06. It isn't known whether the defect can turn positive, since no starting structure put a second hole into the first one's distortion.", "At a charge of −1, it has 3 O at 1.93 to 2.16 Å, where Sr had 8 O at 2.47 to 2.71 Å (of which 5 O are now 2.96 to 3.61 Å away), and lies 0.8 Å off the site. At a charge of 0 the defect has the localised hole. 51% of its orbital is on one Pt, with 31% in all on three O nearby. The Pt's 6 bonds to O, of 2.03 Å, shorten by between 0.01 and 0.07 Å.", "At a charge of 0 the defect can capture an electron from the conduction-band bottom, which frees 3.61 eV. The atoms then move, by 1.9 amu^½ Å in mass-weighted distance, and give 0.69 eV to phonons, so the emission peaks at 2.92 eV. Of that relaxation, 0.32 eV is the correction for the cell's size, mostly for the ions' polarisation beyond it. The motion and its forces are only those within the cell. By the forces that set off that motion, the phonons' mean energy is 64 meV, and so the Huang–Rhys factor is 11. That makes the band 0.50 eV wide at half its height in the cold, and 0.54 eV at 300 K. The two states' parabolas cross 3.1 eV up, which is the classical barrier to capture without light. Any error in HSE06's gap passes into these energies. Stiff modes rule the phonons' mean energy, so the Huang–Rhys factor is a lower bound. The electron is taken from its band's edge, though by this method it first traps itself in this crystal, by 1.25 eV, which would lower the zero-phonon line by as much. In our tests in GaN, this method's emission peaks were 0.15 to 0.9 eV too low.", "By this method a hole also traps itself in the perfect crystal, by 0.35 eV, so no more than the rest of its depth binds it to the defect.", "With the Fermi level at the valence-band top, the formation energy is 3.40 eV at a charge of +1. By these runs that charge is never stable, and in a larger cell the defect may not keep it.", "O₂ is taken as no richer than at 1000 K and 1 bar, and all else is at 0 K. With the Fermi level less than 1.92 eV below the conduction-band bottom its energy is below zero, so it would form until it had pushed the Fermi level back."]}, "run_times": {"this_property": ["Our DFT code, r²SCAN single point (22 atoms, 32 k-points): 11 s on 4 vCPUs (Intel Xeon).", "Our DFT code, HSE06 single point with band energies (22 atoms, 3×3×3 k-mesh, bands at 2 k-points): 35 s on 16 vCPUs (AMD EPYC).", "Our DFT code, r²SCAN single point with band energies (22 atoms, 80 k-points, bands at 4 k-points): 19 s on 4 vCPUs (Intel Xeon).", "Our DFT code, r²SCAN DFPT Γ-point phonons, permittivity and Born charges with their ground state (22 atoms, 32 k-points, further k-points of its own for the field's response): 57 s on 16 vCPUs (Intel Xeon).", "pydefect, finite-size charge corrections, 22 runs: 2 s each on 4 vCPUs (AMD EPYC), summing to 44 s.", "Its runs, timed or not, include those on the perfect crystal, and any on an element, but not those behind its hull of competing phases."]}}